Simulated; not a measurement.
{"formula": "Li4Ti3V3Sb2O16", "space_group": "P1", "property": "magnetic ground state among collinear orders", "method": {"name": "r²SCAN+U (U = 1.4 eV on Ti and 1 eV on V)", "program": "dft", "known_error": "On oxides and halides with a U in our tests, it told rightly whether a magnet has a net moment or is an antiferromagnet in 158 of 184, missed measured ordered moments by 0.3 μB on average, and gave an order to 10 of 11 that really have none. Its competing phases and elements may have used any of our builds. Put on one zero, their energies agreed within 0.13 meV per atom in nine of ten, but about one magnetic run in fifty ended in another state."}, "notes": ["The moments are spins alone, and a site's is that within a sphere whose radius is about 0.4 of its atom's shortest bond.", "A label such as V1 counts that element's sites, in the structure's order.", "The values with spin–orbit coupling rest on a further run, with no atom moved and the spins started along c. All the others leave it out.", "In our tests on oxides, the gap in r²SCAN with a U missed measured ones by 0.5 eV on average, and was about as often too wide as too narrow."], "caution": "Some of these results are doubtful; see the notes after them.", "structure": {"cell": {"a": 5.896, "b": 5.918, "c": 10.588, "alpha": 90.4, "beta": 90.09, "gamma": 119.77}, "sites": [["Li", "1a", 0, 0, 0], ["Li", "1a", 0.0042, 0.0059, 0.4972], ["Li", "1a", 0.3368, 0.6662, 0.3882], ["Li", "1a", 0.6743, 0.3388, 0.8904], ["Ti", "1a", 0.1744, 0.8278, 0.7279], ["Ti", "1a", 0.6599, 0.8269, 0.7284], ["Ti", "1a", 0.8334, 0.6626, 0.2309], ["V", "1a", 0.1767, 0.3466, 0.7203], ["V", "1a", 0.3493, 0.1793, 0.2183], ["V", "1a", 0.8168, 0.1711, 0.2247], ["Sb", "1a", 0.3333, 0.6632, 0.0251], ["Sb", "1a", 0.6699, 0.3336, 0.5241], ["O", "1a", 0.0006, 0.9946, 0.817], ["O", "1a", 0.019, 0.5182, 0.8157], ["O", "1a", 0.153, 0.3102, 0.1169], ["O", "1a", 0.1663, 0.8498, 0.1135], ["O", "1a", 0.317, 0.1598, 0.6131], ["O", "1a", 0.3479, 0.6892, 0.6184], ["O", "1a", 0.4953, 0.9839, 0.8203], ["O", "1a", 0.5061, 0.5175, 0.816], ["O", "1a", 0.5182, 0.5016, 0.317], ["O", "1a", 0.5278, 0.0183, 0.3153], ["O", "1a", 0.6886, 0.3523, 0.1157], ["O", "1a", 0.6913, 0.8494, 0.1111], ["O", "1a", 0.8486, 0.1602, 0.6133], ["O", "1a", 0.8495, 0.6932, 0.6104], ["O", "1a", 0.9861, 0.4958, 0.319], ["O", "1a", 0.999, 0.0019, 0.3154]], "relaxed_in": "r²SCAN+U (U = 1.4 eV on Ti and 1 eV on V)", "starting_structure": "a calculated one from the Materials Project"}, "values": {"magnetic_order": "antiferromagnetic", "kind_of_order_is_decided_in_this_method": true, "net_moment_μB_per_formula_unit": 0.0, "site_moments_μB": {"V1": [1.47, -1.47], "V2": [1.42, -1.42], "V3": [0.84, -0.84], "O10": [0.07, -0.07]}, "with_spin_orbit": {"sizes_of_spin_moments_μB": {"V": {"from": 0.84, "to": 1.47}}}, "without_it_on_the_same_k_points": {"sizes_of_spin_moments_μB": {"V": {"from": 0.84, "to": 1.47}}}, "list_of_orders": [{"order": "the ground state's order (spins opposed in none of the V2–V3 pairs at 2.78 Å, all at 3.12 Å, none at 5.10 Å, all of the V1–V3 pairs at 5.55 Å and none of the V1–V2 pairs at 5.56 Å)", "energy_meV_per_magnetic_atom": -1.9}, {"order": "spins opposed in none of the V2–V3 pairs at 2.78 Å, all at 3.12 Å, all at 5.10 Å, all of the V1–V3 pairs at 5.55 Å and all of the V1–V2 pairs at 5.56 Å", "energy_meV_per_magnetic_atom": -1.8}, {"order": "spins opposed in none of the V2–V3 pairs at 2.78 Å, all at 3.12 Å, none at 5.10 Å, all of the V1–V3 pairs at 5.55 Å and all of the V1–V2 pairs at 5.56 Å", "energy_meV_per_magnetic_atom": -1.7}, {"order": "parallel spins", "energy_meV_per_magnetic_atom": 0}, {"order": "spins opposed in all of the V2–V3 pairs at 2.78 Å, all at 3.12 Å, none at 5.10 Å, none of the V1–V3 pairs at 5.55 Å and all of the V1–V2 pairs at 5.56 Å", "energy_meV_per_magnetic_atom": 15.6}]}, "ground_state": {"method": "r²SCAN+U", "program": "dft", "energy_above_hull_meV_per_atom": 65}, "notes_on_the_results": {"notes": ["By their coarse meshes of k-points, the list's energies can be several meV off.", "Spins are parallel out to 2.78 Å, and opposed in all of the V2–V3 pairs at 3.12 Å.", "This is the lowest state found from 34 collinear starts. The list's distances and energies, per V, are from rougher runs with fewer k-points, on the structure relaxed from parallel spins. With the full k-points, and relaxed only where that promised a gain, this state lies 1.9 meV per V below parallel spins. Relaxing this order promised next to no gain, so its structure is the one to which the parallel start relaxed. The list leaves out further states, from −1.6 up.", "The electrons with a U may settle in several states, and this is the lowest that a search found in this cell."]}}